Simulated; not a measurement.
{"formula": "TlVI4", "space_group": "P-1", "property": "band gap", "method": {"name": "HSE06, without phonons or spin–orbit coupling", "program": "dft", "known_error": "In our tests on 44 magnetic insulators of 3d metals, HSE06 missed the measured gap, mostly an edge of absorption, by 0.7 eV on average, and was usually too wide."}, "notes": ["The least direct gap is taken within one spin.", "Spin–orbit coupling, which is left out, may narrow or close this gap.", "In our tests on 202 insulators with thallium, it took 0.15 eV off the gap in the median, and up to 1.0.", "HSE06's band edges were sought on its k-mesh, at points where the ground state's bands lie at or near their edges, and where its own levels pointed to a narrower gap. So a place that symmetry doesn't fix is usually taken from those bands, and is only rough.", "HSE06 can hold up moments and open a false gap in a compound that is really a metal, as many with one d electron or a mixed valence are.", "HSE06 with spin–orbit coupling isn't set up here for magnets.", "Coordinates of k are in the reciprocal axes of the conventional cell.", "The remaining notes are on the crystal's structure and ground state.", "r²SCAN+U+rVV10 can choose the wrong magnetic order, or give one to a crystal that really has none.", "With a U, an order of the d orbitals can distort a crystal far more than it really does."], "caution": "The crystal's structure or ground state is in some doubt; see the notes after the results.", "values": {"band_gap_eV": 0.89, "gap_type": "indirect", "valence_top_at": "zone-boundary point k = (0, 0, 0.5)", "conduction_bottom_at": "near k = (0.34, −0.65, 0.1)", "least_direct_gap_eV": 1.17, "least_direct_gap_at": "near k = (0.02, −0.13, 0.41)", "band_gap_with_spin_orbit_eV": null, "sizes_of_the_largest_moments_within_atomic_spheres_μB": {"V": 2.02}}, "structure": {"cell": {"a": 4.113, "b": 6.985, "c": 8.461, "alpha": 106.01, "beta": 90.31, "gamma": 106.49}, "sites": [["Tl", "1a", 0, 0, 0], ["V", "1f", 0.5, 0, 0.5], ["I", "2i", 0.1202, 0.2365, 0.4141], ["I", "2i", 0.3603, 0.7235, 0.1871]], "relaxed_in": "r²SCAN+U+rVV10 (U = 1 eV on V)", "starting_structure": "a calculated one from the Alexandria database"}, "ground_state": {"method": "r²SCAN+U+rVV10", "program": "dft", "energy_above_hull_meV_per_atom": 51, "band_gap_eV": 0.12, "band_gap_with_spin_orbit_eV": 0.0, "magnetic_order": "ferromagnetic", "kind_of_order_is_decided_in_this_method": false}, "notes_on_the_results": {"notes": ["Both edges belong to the majority spin.", "The remaining notes are on the crystal's structure and ground state.", "The crystal's relaxation began in space group C2/m with 6 atoms in the primitive cell, and didn't keep that symmetry.", "The magnetic order is undecided, since the lowest states are too close to rank with confidence."]}, "run_times": {"this_property": ["HSE06 single point with band energies, 5 runs (6 atoms, 40 k-points, spin-polarised): from 53 s (bands at 6 k-points) to 83 s (bands at 15 k-points) on 16 vCPUs (Intel Xeon), summing to 5.7 min.", "PBEsol+U single point, 2 runs (6 atoms, 12 k-points, spin-polarised): 8 to 9 s each on 4 vCPUs (Intel Xeon).", "PBEsol+U search for the lowest filling of the orbitals (6 atoms, 12 k-points, spin-polarised, light settings): 41 s on 4 vCPUs (Intel Xeon).", "Together these used 94 vCPU-minutes."]}}